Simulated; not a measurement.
{"formula": "Na3GaB4O9", "space_group": "P2_1/m", "property": "surface energy and band edges", "of": {"face": "(1 0 0)", "termination": "Na, with 2 O at 0.37 Å beneath it as cut"}, "method": {"name": "r²SCAN on a slab, with HSE06 for the band edges that are marked so", "program": "dft", "known_error": "In our tests on ten faces, ionisation energies were on average 0.4 eV off in HSE06 and 0.8 in r²SCAN, and up to 1.1 and 1.7 too low (MgO), and seven faces' affinities 0.3 and 0.4 eV off on average, and up to 0.9 and 1.2; the surface energy is untested."}, "notes": ["The band edges are the crystal's own, and leave out the face's states in the gap.", "The cut breaks 13.6 Na–O (2.33 to 2.41 Å) bonds per nm², for the two new faces together.", "The slab is bare and stoichiometric. A learned potential (PET-OMat) chose its cut and starting positions, from which r²SCAN relaxed it, with its middle held. A reconstruction may have been missed.", "The remaining notes are on the crystal's structure and ground state.", "The gap in r²SCAN is typically 20 to 30% too narrow, by our tests."], "caution": "Some of these results are doubtful; see the notes after them.", "structure": {"cell": {"a": 6.216, "b": 8.688, "c": 6.794, "beta": 99.28}, "sites": [["Na", "2e", 0.0767, 0.25, 0.0045], ["Na", "4f", 0.2477, 0.5332, 0.3231], ["Ga", "2e", 0.2925, 0.25, 0.6343], ["B", "2e", 0.484, 0.25, 0.2798], ["B", "2e", 0.6229, 0.25, 0.9719], ["B", "4f", 0.2541, 0.5446, 0.7804], ["O", "2e", 0.2824, 0.25, 0.3635], ["O", "2e", 0.4335, 0.25, 0.0656], ["O", "2e", 0.576, 0.25, 0.7586], ["O", "4f", 0.137, 0.0867, 0.72], ["O", "4f", 0.2346, 0.6106, 0.9602], ["O", "4f", 0.3839, 0.6081, 0.6553]], "relaxed_in": "r²SCAN", "starting_structure": "a measured one from the Crystallography Open Database", "slab": {"atoms": 102, "thickness_A": 18.4, "surface_cell": {"a": 6.79, "b": 8.69, "gamma": 90.0}}}, "values": {"surface_energy_J_per_m2": 0.36, "ionisation_energy_eV": 5.67, "electron_affinity_eV": 0.49, "ionisation_energy_hse06_eV": 6.52, "electron_affinity_hse06_eV": 0.15, "gap_at_face_eV": 4.77, "filled_surface_states_above_valence_top_eV": 0.18, "empty_surface_states_below_conduction_bottom_eV": 0.22, "tensile_surface_stress_averaged_over_directions_N_per_m": 0.2, "outer_atoms_move_out_from_slab_middle_A": {"Na": -0.01}}, "ground_state": {"method": "r²SCAN", "program": "dft", "energy_above_hull_meV_per_atom": 0, "magnetic_order": "none"}, "notes_on_the_results": {"notes": ["The lowest of the face's empty states lies only 0.71 eV under the vacuum level, and so may reach well outside the face."]}, "run_times": {"this_property": ["The learned potential PET-OMat, first guess at the structure, which DFT may not use (34 atoms): 16 s on 4 vCPUs (AMD EPYC).", "The learned potential PET-OMat, screening and relaxations of candidate slabs, 4 runs: from 4.3 min (at most 128 atoms, 1 face) to 15 min (at most 128 atoms, 11 faces) on 16 vCPUs (AMD EPYC), summing to 34 min.", "r²SCAN relaxation in a fixed cell, 6 runs (6 k-points, cell with vacuum): from 27 s (68 atoms, 5 steps) to 3.1 min (170 atoms, 10 steps) on 16 vCPUs (Intel Xeon), summing to 6.7 min.", "r²SCAN single point, 9 runs: from 9 s (34 atoms, 48 k-points) to 67 s (170 atoms, 6 k-points, cell with vacuum) on 16 vCPUs (Intel Xeon), summing to 4.8 min.", "r²SCAN single point, 3 runs: from 32 s (68 atoms, 4 k-points, cell with vacuum) to 51 s (34 atoms, 42 k-points) on 4 vCPUs (Intel Xeon), summing to 2.0 min.", "r²SCAN single point with band energies, 3 runs (cell with vacuum): from 54 s (102 atoms, 12 k-points, bands at 16 k-points) to 2.8 min (170 atoms, 6 k-points, bands at 17 k-points) on 16 vCPUs (Intel Xeon), summing to 4.7 min.", "r²SCAN single point with band energies, 2 runs (34 atoms, bands at 1 k-point): 21 s (24 k-points) and 27 s (20 k-points) on 4 vCPUs (Intel Xeon).", "HSE06 single point, 4 runs: from 23 s (34 atoms, 20 k-points) to 2.3 min (102 atoms, 2 k-points, cell with vacuum) on 16 vCPUs (Intel Xeon), summing to 4.8 min.", "Together these used 15 vCPU-hours.", "These runs were for 3 cuts of its faces together."]}}